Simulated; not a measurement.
{"material": "amorphous Ta₅₆Mg₂₆Hf₁₁Zr₇ oxide", "family": "amorphous high-κ oxides", "design": {"base": "Ta", "second": "Mg", "second_percent": 26, "third": "Hf", "third_percent": 11, "fourth": "Zr", "fourth_percent": 7, "nitrogen": 0}, "nominal_atomic_percent": {"Hf": 3.64, "Mg": 8.61, "O": 66.89, "Ta": 18.54, "Zr": 2.32}, "method": "One cell of this glass, which learned potentials quenched from the melt and DFT then relaxed. One cell's values scatter about the glass's. Springs kept the hot anions from pairing. So fast a quench leaves more disorder than a real glass has, and the composition may really crystallise or unmix. VASP then calculated the cells in r²SCAN+rVV10 at one k-point, without spin. A cell counts as relaxed if no force is over 0.15 eV/Å. A learned potential proposes how the ions follow a strain or a field, and directions in which it slides are pinned. That can leave one cell's modulus a fifth too high. The moduli are Voigt's averages, an upper bound. Neighbours are counted within 1.32 times the cation's usual distance to its three nearest anions, and their means are over the cations. The mean bond length averages each kind of bond's median. The formation energy is from the elements' crystals and molecules, whose runs had their own cutoff and k-meshes, with no correction. The electrons' responses are plain r²SCAN's. The spectrum is of independent electrons on a finer mesh, with the empty bands raised by HSE06's shift. Tauc's line is fitted where α is 30,000 to 200,000 per cm, and no gap is given where it ends well below the cells' lowest transitions. The index is at 633 nm, from ε∞ in a finite field, with that spectrum's dispersion.", "check_against_measurements": {"summary": "Against measurements on dense films and bulk glasses of oxides and oxynitrides, this method's mean error, and its root-mean-square error in a change, were: density 1% low and 5% (45 cases); Young's modulus 18% low and 21% (29 cases); index 1% high and 3% (34 cases); dielectric constant κ 3% low and 37% (76 cases); Tauc gap 13% low and 23% (31 cases, and 1 with no value). Over amorphous materials of all sorts, they were 1% high and 2% for 50 bond lengths, and 1% high and 13% for 53 coordination numbers. No formation energy or thermal conductivity was compared.", "properties": {"density": {"bar": "met", "least_change_taken_as_resolved": "12%"}, "Young's modulus": {"bar": "missed, with an error in a change of 21% (23% among films), against a bar of 11% and 64% for predicting no change", "least_change_taken_as_resolved": "26%"}, "refractive index": {"bar": "missed, with an error in a change of 4.1% among films, against a bar of 3.5% and 19% for predicting no change", "least_change_taken_as_resolved": "7%"}, "dielectric constant κ": {"bar": "missed, with an error in a change of 37% (45% among films), against a bar of 15% and 90% for predicting no change", "least_change_taken_as_resolved": "57%"}, "Tauc gap": {"bar": "missed, with an error in a change of 23%, against a bar of 9% and 39% for predicting no change", "least_change_taken_as_resolved": "26%"}, "mean bond length": {"bar": "missed, with an error in a change of 2.7% among films, against a bar of 2% and 22% for predicting no change", "least_change_taken_as_resolved": "4%"}, "mean coordination number": {"bar": "missed, with an error in a change of 13% (15% among films), against a bar of 10% and 69% for predicting no change", "least_change_taken_as_resolved": "17%"}}}, "atoms_in_the_cell": {"Hf": 4, "Mg": 8, "O": 65, "Ta": 18, "Zr": 2}, "density_g_per_cm3": 7.054, "youngs_modulus_gpa": 120.356, "mean_coordination": 5.625, "mean_bond_length_angstrom": 2.021, "formation_energy_ev_per_atom": -3.154, "static_dielectric_constant": 15.596, "refractive_index": 2.022, "tauc_gap_ev": 4.944, "bulk_modulus_gpa": 96.71, "shear_modulus_gpa": 46.556, "electronic_dielectric_constant": 3.943, "hse06_gap_between_levels_at_gamma_ev": 4.98, "failures": [], "structure_from_the_learned_potential": {"cubic_cell_side_angstrom": 10.84, "positions_angstrom": {"Hf": [[8.166, 5.959, 6.868], [5.685, 1.115, 3.504], [4.899, 10.001, 6.068], [5.045, 6.742, 6.232]], "Mg": [[4.993, 6.183, 2.306], [9.649, 3.077, 6.623], [3.175, 8.414, 8.957], [0.879, 5.119, 10.735], [7.114, 8.036, 0.955], [7.407, 0.752, 0.966], [4.22, 8.724, 3.179], [7.342, 7.786, 3.869]], "O": [[1.461, 5.843, 8.803], [10.274, 7.564, 9.406], [7.015, 6.935, 5.544], [4.584, 9.519, 9.744], [0.508, 3.313, 5.743], [7.313, 8.503, 9.861], [4.685, 2.534, 10.811], [4.989, 5.646, 4.43], [4.473, 4.868, 9.412], [10.083, 0.355, 2.685], [2.991, 1.178, 1.315], [3.89, 4.828, 6.423], [0.476, 6.474, 1.29], [4.105, 10.664, 4.112], [5.496, 0.326, 1.689], [8.591, 9.361, 4.31], [2.017, 8.442, 10.68], [5.981, 2.949, 4.572], [9.4, 2.417, 8.439], [10.253, 5.398, 7.067], [6.471, 10.729, 4.963], [1.35, 8.935, 8.237], [0.69, 1.383, 0.449], [10.522, 5.461, 3.859], [6.238, 6.258, 0.31], [9.718, 2.771, 3.685], [8.237, 4.244, 5.736], [3.59, 6.908, 7.765], [6.451, 0.418, 10.057], [3.873, 2.182, 3.299], [1.205, 0.95, 7.297], [9.193, 7.676, 7.112], [8.27, 5.097, 8.822], [7.456, 1.778, 2.83], [3.566, 2.364, 5.834], [0.869, 7.995, 6.055], [9.184, 5.074, 0.39], [8.916, 2.154, 0.538], [4.721, 4.255, 2.391], [7.56, 10.367, 7.461], [5.553, 8.675, 7.397], [2.472, 3.181, 8.188], [2.466, 4.39, 3.93], [0.068, 3.565, 9.938], [2.564, 9.718, 2.282], [10.115, 10.338, 6.378], [4.922, 0.68, 7.59], [1.26, 2.049, 3.12], [8.462, 1.665, 5.611], [2.476, 4.251, 0.542], [3.004, 10.308, 6.685], [6.968, 3.544, 10.224], [0.351, 8.378, 3.186], [5.914, 7.927, 2.565], [3.17, 7.176, 2.304], [1.434, 10.6, 4.585], [4.388, 8.281, 5.116], [8.723, 7.374, 2.328], [10.728, 9.2, 0.934], [0.031, 3.914, 1.885], [8.102, 9.769, 1.475], [10.5, 10.77, 9.376], [2.744, 0.928, 9.383], [8.04, 4.732, 2.918], [6.27, 5.952, 7.795]], "Ta": [[8.348, 10.686, 5.822], [10.431, 2.019, 1.747], [0.059, 7.059, 7.558], [0.296, 9.115, 9.921], [7.929, 3.267, 4.077], [3.161, 1.425, 7.416], [4.199, 3.918, 4.57], [8.945, 3.558, 9.888], [2.531, 0.557, 3.191], [3.077, 5.032, 8.184], [6.395, 9.715, 8.928], [3.62, 3.117, 1.339], [1.101, 9.9, 6.303], [0.653, 3.819, 4.032], [6.358, 5.211, 9.652], [9.578, 9.406, 2.589], [9.639, 5.679, 2.12], [1.584, 8.009, 1.786]], "Zr": [[0.694, 1.696, 9.241], [4.392, 0.517, 10.711]]}}, "structure_relaxed_by_dft": {"cubic_cell_side_angstrom": 10.824, "positions_angstrom": {"Hf": [[8.146, 5.958, 6.867], [5.683, 1.115, 3.497], [4.903, 9.981, 6.055], [5.031, 6.734, 6.225]], "Mg": [[5.008, 6.167, 2.308], [9.638, 3.08, 6.611], [3.174, 8.39, 8.952], [0.859, 5.121, 10.704], [7.098, 8.035, 0.958], [7.396, 0.749, 0.966], [4.215, 8.711, 3.178], [7.337, 7.771, 3.862]], "O": [[1.441, 5.832, 8.795], [10.261, 7.555, 9.393], [7.005, 6.943, 5.545], [4.575, 9.495, 9.747], [0.515, 3.319, 5.736], [7.298, 8.464, 9.84], [4.675, 2.547, 10.811], [5.0, 5.643, 4.425], [4.461, 4.849, 9.398], [10.083, 0.358, 2.699], [2.995, 1.169, 1.303], [3.891, 4.817, 6.415], [0.468, 6.47, 1.277], [4.1, 10.655, 4.111], [5.49, 0.319, 1.688], [8.582, 9.345, 4.301], [2.024, 8.414, 10.662], [5.983, 2.944, 4.563], [9.387, 2.409, 8.42], [10.231, 5.383, 7.062], [6.469, 10.707, 4.942], [1.36, 8.935, 8.221], [0.691, 1.364, 0.453], [10.509, 5.472, 3.854], [6.205, 6.259, 0.337], [9.721, 2.764, 3.683], [8.226, 4.245, 5.732], [3.561, 6.891, 7.747], [6.448, 0.414, 10.044], [3.867, 2.174, 3.302], [1.211, 0.936, 7.287], [9.181, 7.678, 7.1], [8.246, 5.078, 8.806], [7.457, 1.773, 2.826], [3.583, 2.37, 5.829], [0.885, 7.98, 6.04], [9.169, 5.064, 0.377], [8.891, 2.138, 0.539], [4.717, 4.239, 2.399], [7.54, 10.332, 7.435], [5.515, 8.649, 7.4], [2.446, 3.163, 8.179], [2.475, 4.389, 3.916], [0.059, 3.557, 9.931], [2.556, 9.702, 2.277], [10.103, 10.32, 6.367], [4.924, 0.652, 7.596], [1.279, 2.077, 3.078], [8.453, 1.669, 5.596], [2.455, 4.254, 0.529], [3.009, 10.299, 6.653], [6.942, 3.546, 10.223], [0.353, 8.364, 3.189], [5.908, 7.921, 2.569], [3.173, 7.154, 2.31], [1.424, 10.61, 4.572], [4.374, 8.273, 5.107], [8.709, 7.376, 2.318], [10.721, 9.191, 0.937], [0.011, 3.919, 1.885], [8.089, 9.761, 1.463], [10.493, 10.765, 9.351], [2.754, 0.934, 9.368], [8.025, 4.736, 2.918], [6.253, 5.952, 7.785]], "Ta": [[8.339, 10.667, 5.8], [10.405, 2.015, 1.75], [0.06, 7.048, 7.55], [0.304, 9.112, 9.904], [7.923, 3.262, 4.078], [3.159, 1.408, 7.405], [4.202, 3.912, 4.574], [8.91, 3.545, 9.87], [2.53, 0.562, 3.183], [3.06, 5.019, 8.171], [6.382, 9.692, 8.912], [3.589, 3.117, 1.35], [1.104, 9.885, 6.291], [0.656, 3.828, 4.02], [6.336, 5.22, 9.649], [9.57, 9.386, 2.578], [9.625, 5.669, 2.11], [1.593, 7.991, 1.779]], "Zr": [[0.706, 1.714, 9.241], [4.394, 0.524, 10.696]]}}, "run_times": ["melt and quench on the learned potential PET-MAD-S 1.6 (with VASP's single points, to correct its pressure), 6 runs (96 to 99 atoms): 6,625 to 8,419 s each on 4 vCPUs (AMD EPYC).", "r²SCAN+rVV10 relaxation in VASP, 6 runs (96 to 99 atoms): 313 to 2,900 s each on 16 vCPUs (AMD EPYC, Intel Xeon).", "r²SCAN response to a field in VASP, 4 runs (96 to 99 atoms): 1,175 to 2,029 s each on 16 vCPUs (AMD EPYC).", "r²SCAN+rVV10 force constants in VASP, 4 runs (96 to 99 atoms): 598 to 716 s each on 16 vCPUs (AMD EPYC).", "r²SCAN+rVV10 elastic constants in VASP, 6 runs (96 to 99 atoms): 739 to 2,180 s each on 16 vCPUs (AMD EPYC, Intel Xeon).", "HSE06 levels in VASP, 4 runs (96 to 99 atoms): 167 to 270 s each on 16 vCPUs (AMD EPYC, Intel Xeon).", "r²SCAN optical spectrum in VASP, 4 runs (96 to 99 atoms): 530 to 951 s each on 16 vCPUs (AMD EPYC, Intel Xeon)."]}